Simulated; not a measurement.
{"formula": "Tl2NiInF6", "space_group": "Fm-3m", "property": "relaxed structure and formation energy", "method": {"name": "r²SCAN+U (U = 2.4 eV on Ni)", "program": "our DFT code", "known_error": "On oxides and halides with a U in our tests, it missed measured formation enthalpies by 0.03 eV per atom and volumes by 1% on average. Its competing phases and elements may have used any of our builds. Put on one zero, their energies agreed within 0.13 meV per atom in nine of ten, but about one magnetic run in fifty ended in another state."}, "notes": ["A learned potential took the relaxation's first steps, and DFT finished it. No distortion of lower symmetry was looked for, except any that an order of spins or orbitals brings, so the crystal may be unstable against one.", "The values with spin–orbit coupling rest on a further run, with no atom moved and the spins started along c. All the others leave it out. In our tests on six compounds, our DFT code and VASP differed by 0.01 eV per atom on average in the coupling's effect on the formation energy.", "The hull is built from a list of measured and predicted phases of these elements, in the same method. Most of those were relaxed by a learned potential and then loosely by DFT, which in a few left the potential's cell as it was.", "The energies of the metals with a U, and of O₂, F₂ and Cl₂, each have a shift that is fitted to measured formation enthalpies.", "In our tests on fluorides of Cr and Co, the method favoured the metal's higher valence by about 0.2 eV per metal atom, which bears on the energy above the hull.", "The formation energy is relative to hcp Tl, Ni's fitted energy, tetragonal In and F₂'s fitted energy.", "Our list of phases has no other structure of this formula, so none was compared.", "In our tests on five chlorides and bromides, the gap in r²SCAN with a U was up to 1.5 eV too narrow. We have tested no fluoride, whose gap may be several eV too narrow.", "r²SCAN+U can choose the wrong magnetic order, or give one to a crystal that really has none."], "caution": "Some of these results are doubtful; see the notes after them.", "structure": {"cell": {"a": 8.562}, "sites": [["Tl", "8c", 0.25, 0.25, 0.25], ["Ni", "4a", 0, 0, 0], ["In", "4b", 0.5, 0.5, 0.5], ["F", "24e", 0.2362, 0, 0]], "relaxed_in": "r²SCAN+U (U = 2.4 eV on Ni)", "before_relaxation": {"source": "a calculated one from the Alexandria database", "space_group": "Fm-3m", "cell": {"a": 8.698}, "sites": [["Tl", "8c", 0.25, 0.25, 0.25], ["Ni", "4a", 0, 0, 0], ["In", "4b", 0.5, 0.5, 0.5], ["F", "24e", 0.2355, 0, 0]]}}, "values": {"formation_energy_eV_per_atom": -2.152, "energy_above_hull_meV_per_atom": 129, "band_gap_eV": 0.4, "gap_is_direct": false, "least_direct_gap_eV": 1.71, "density_g_per_cm3": 7.37, "volume_Å3_per_atom": 15.69, "magnetic_order": "ferromagnetic", "kind_of_order_is_decided_in_this_method": true, "net_moment_μB_per_formula_unit": 1.0, "formation_energy_with_spin_orbit_eV_per_atom": -2.113, "band_gap_with_spin_orbit_eV": 0.33, "dimensions_of_bonding": 3, "is_polar": false, "nearest_neighbours_Å": {"Ni–F": 2.02, "In–F": 2.26, "Tl–F": 3.03}, "neighbours": {"Tl": "12 F at 3.03 Å [TlF₁₂ cuboctahedron]", "Ni": "6 F at 2.02 Å [NiF₆ octahedron]", "In": "6 F at 2.26 Å [InF₆ octahedron]", "F": "1 Ni at 2.02 Å, 1 In at 2.26 Å (Ni–F–In 180°) and 4 Tl at 3.03 Å"}, "shortest_distances_of_other_pairs_Å": {"Tl–Ni": 3.71, "Tl–In": 3.71}, "lowest_mixture_of_other_formulas": [{"formula": "Tl2InF5", "space_group": "C2/c", "share_of_atoms": 0.4, "formation_energy_eV_per_atom": -2.417, "structure_is_by_analogy": true}, {"formula": "TlInF4", "space_group": "C2/c", "share_of_atoms": 0.3, "formation_energy_eV_per_atom": -2.569, "structure_is_by_analogy": true}, {"formula": "TlNiF3", "space_group": "Pm-3m", "share_of_atoms": 0.25, "formation_energy_eV_per_atom": -2.176, "structure_is_from": "the Materials Project"}, {"formula": "Ni", "share_of_atoms": 0.05}], "energy_above_that_mixture_meV_per_atom": 129}, "notes_on_the_results": {"notes": ["Through its 12 F, Tl shares faces with 6 Tl, 4 Ni and 4 In, and corners with 12 Tl. Through its 6 F, Ni shares faces with 8 Tl, and corners with 6 In. Through its 6 F, In shares faces with 8 Tl, and corners with 6 Ni.", "The lowest calculated mixture of competing phases rests on the fitted energy of Ni, with which that metal's compounds are usually off by 0.1 eV for each of its atoms, and seldom by over 0.3. Alloys and other metal-rich compounds of Ni are left out in r²SCAN+U, and one of them might lower the mixture.", "Occupations of the d shells' natural orbitals, out of 1 for each spin, with U = 2.4 eV on Ni: Ni, majority 1.00 × 3, 0.99 × 2 and minority 1.00 × 3, 0.14 × 2.", "The electrons with a U may settle in several states, and this is the lowest that a search found in this cell.", "The band gap runs from the top of the valence bands at a point near k = (0.39, 0.39, 0.39) in the minority spin to the bottom of the conduction bands at X in the other. The least direct gap within one spin lies at L. Here k is in the reciprocal axes of the conventional cell."]}, "run_times": {"relaxation_and_ground_state": ["The learned potential PET-OMat, first guess at the structure, which DFT may not use (10 atoms): 7 s on 4 vCPUs (AMD EPYC).", "Our DFT code, r²SCAN+U single point, 11 runs: from 7 s (10 atoms, 3×3×3 k-mesh, spin-polarised, light settings) to 24 s (20 atoms, 64 k-points, spin-polarised, light settings) on 4 vCPUs (Intel Xeon), summing to 2.2 min.", "Our DFT code, r²SCAN+U single point (40 atoms, 64 k-points, spin-polarised, light settings): 21 s on 16 vCPUs (Intel Xeon).", "Our DFT code, r²SCAN+U search for the lowest filling of the orbitals, 2 runs (10 atoms, 16 k-points, spin-polarised, light settings): 7 to 8 s each on 4 vCPUs (Intel Xeon).", "Our DFT code, r²SCAN+U relaxation (10 atoms, 5×5×5 k-mesh, spin-polarised, 5 steps): 18 s on 4 vCPUs (Intel Xeon).", "Our DFT code, r²SCAN+U relaxation, 3 runs (spin-polarised): from 11 s (10 atoms, 6×6×6 k-mesh, 2 steps) to 32 s (20 atoms, 64 k-points, 5 steps) on 16 vCPUs (Intel Xeon), summing to 61 s.", "Our DFT code, r²SCAN+U single point with band energies, 3 runs (10 atoms, spin-polarised): from 12 s (4×4×4 k-mesh, bands at 14 k-points) to 25 s (6×6×6 k-mesh, bands at 49 k-points) on 4 vCPUs (Intel Xeon), summing to 52 s.", "Our DFT code, r²SCAN+U+SOC single point with band energies (10 atoms, 4×4×4 k-mesh, bands at 14 k-points): 45 s on 4 vCPUs (Intel Xeon).", "Together these used 40 vCPU-minutes."]}}